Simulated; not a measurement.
{"material": "Ir(111) on Al₂O₃(100) (β-gallia structure)", "family": "metal films on oxides and halides", "design": {"metal": "Ir(111)", "substrate": "theta-Al2O3(100)"}, "interface": "Ir(111) on Al₂O₃(100) (β-gallia structure)", "metal_structure": "fcc", "model": "A clean film on a clean face, at 0 K. It is strained to a common cell with at least six of its atoms to a layer, and never to a smaller one or a multiple of that, even where the two lattices match, so it usually meets the face at many different sites. The work of adhesion is the work to part them, or twice the metal's surface energy if that is less. The contact angle follows from it by the Young–Dupré equation.", "method": "r²SCAN+rVV10 with PAW at 450 eV, in the DFT code. The learned potential PET-MAD searched for the face's reconstruction and the film's placing, and DFT relaxed the lowest that it found, with the ceramic's lower half held and the film's outer layers rigid. There is no dipole correction. Each material's crystal and surface energy, and an insulator's band edges, were calculated once beforehand, and aren't among this design's timed runs.", "check_against_measurements": {"summary": "The work of adhesion was compared with published wetting, mostly read at second hand (Harding 1970, Ogino 1973, Li 1992, Gladkikh 2015, and others). Nearly all is of liquid drops, whose works were divided by 0.78, the median ratio of the liquids' measured tensions to the calculated surface energies. On 46 pairs, changes were 0.73 J/m² off, against 0.84 for predicting none, but changes of substrate alone were no better than predicting none, and Fe, Co and Ni on silica came out about 1 J/m² too low. So the least change is supported only for a change of metal. A single contact angle, fitted to all pairs, does better, at 0.60. Pairs that reacted in the laboratory were left out, though some are allowed here, such as Ti on MgO. The angle was not scored, and the height and the barrier are unchecked. Three pairs that were found later, on Y₂O₃ and BaTiO₃, were missed by 0.4 to 0.6 J/m², and leave those figures nearly as they are. Only 16 of the listed crystals were compared, so the rest are unchecked, as are films of Sb, Bi and compounds.", "properties": {"work of adhesion": {"bar": "missed, with an error in a change of 0.73 J/m² where at most 0.45 was allowed, and 73% of signs right where 80% were needed", "least_change_taken_as_resolved": "0.8 J/m²"}}, "failed": {"a work of adhesion's change between two substrates": "an error in a change of 0.68 J/m², against a bar of 0.45 and 0.60 for predicting no change"}}, "known_limit": "The work to part is the strained film's, while the metal's surface energy is the unstrained one. The contact angle, the cap on the work of adhesion and any interface energy therefore mix the two, and may be biased where the strain changes the film's area by over 5%, as it does in this cell. The size of that bias wasn't calculated.", "work_of_adhesion_J_per_m2": 0.7, "work_to_part_J_per_m2": 0.7, "work_to_part_before_sides_relax_J_per_m2": 0.87, "work_to_part_by_PET_MAD_J_per_m2": 0.22, "contact_angle_degrees": 139, "metal_surface_energy_J_per_m2": 2.91, "ceramic_surface_energy_mean_of_both_faces_J_per_m2": 1.01, "first_layer_above_highest_ceramic_atom_angstrom": 2.55, "first_layer_to_nearest_ceramic_atom": {"Ir–O": {"least_angstrom": 2.53, "mean_angstrom": 2.92}, "Ir–Al": {"least_angstrom": 2.81, "mean_angstrom": 3.26}}, "in_the_top_angstrom_of_a_cell_of_the_bare_face": "2 O and 2 Al", "area_angstrom2": 81.5, "film_principal_strains": [0.0348, 0.0309], "angle_as_laid_between_film_shortest_in_plane_bond_and_face_shortest_repeat_degrees": 30.1, "k_mesh": [5, 2, 1], "electron_barrier_with_HSE06_edges_eV": 3.44, "ceramic_HSE06_gap_on_its_mesh_eV": 6.62, "barrier_range_over_the_middle_atoms_eV": 0.31, "barrier_definition": "The bulk's HSE06 conduction edge, lined up on the electrostatic potential at the slab's middle atoms, less the slab's r²SCAN+rVV10 Fermi level. The range is the span of those atoms' line-ups. That span is between single sites of a thin, relaxed slab, and isn't the mean's error. In 173 test designs the innermost atoms alone moved the mean by at most about 0.25 eV.", "bulk_HSE06_and_r2SCAN_edges_seconds_on_16_CPUs": 48, "crystals": ["Al₂O₃ is indexed in C2/m, with a = 11.780 Å, b = 2.905 Å, c = 5.611 Å, β = 104.1°, as DFT relaxed it. It started from the Crystallography Open Database's entry 1200005, which PET-MAD relaxed first."], "structure_relaxed_by_PET_MAD": {"cell_angstrom": [[0.0, 5.611, 0.0], [-14.524, 0.0, 0.0], [0.0, 0.0, 29.775]], "elements": ["O", "O", "O", "O", "O", "O", "O", "O", "O", "O", "Al", "Al", "Al", "Al", "Al", "Al", "Al", "Al", "Al", "Al", "O", "O", "O", "O", "O", "O", "O", "O", "O", "O", "Al", "Al", "Al", "Al", "Al", "Al", "Al", "Al", "Al", "Al", "O", "O", "O", "O", "O", "O", "O", "O", "O", "O", "O", "O", "O", "O", "O", "O", "O", "O", "O", "O", "Al", "Al", "Al", "Al", "Al", "Al", "Al", "Al", "Al", "Al", "O", "O", "O", "O", "O", "O", "O", "O", "O", "O", "Al", "Al", "Al", "Al", "Al", "Al", "Al", "Al", "Al", "Al", "O", "O", "O", "O", "O", "O", "O", "O", "O", "O", "Ir", "Ir", "Ir", "Ir", "Ir", "Ir", "Ir", "Ir", "Ir", "Ir", "Ir", "Ir", "Ir", "Ir", "Ir", "Ir", "Ir", "Ir", "Ir", "Ir", "Ir", "Ir", "Ir", "Ir", "Ir", "Ir", "Ir", "Ir", "Ir", "Ir", "Ir", "Ir", "Ir", "Ir", "Ir", "Ir", "Ir", "Ir", "Ir", "Ir", "Ir", "Ir", "Ir", "Ir", "Ir", "Ir", "Ir", "Ir"], "positions_angstrom": [[-11.619, 2.686, 5.5], [-8.714, 2.686, 5.5], [-5.81, 2.686, 5.5], [-2.905, 2.686, 5.5], [0.0, 2.686, 5.5], [-11.619, 0.238, 5.529], [-8.714, 0.238, 5.529], [-5.81, 0.238, 5.529], [-2.905, 0.238, 5.529], [0.0, 0.238, 5.529], [-10.167, 1.467, 5.748], [-7.262, 1.467, 5.748], [-4.357, 1.467, 5.748], [-1.452, 1.467, 5.748], [-13.072, 1.467, 5.748], [-11.62, 4.261, 6.349], [-8.715, 4.261, 6.349], [-5.81, 4.261, 6.349], [-2.905, 4.261, 6.349], [-0.0, 4.261, 6.349], [-10.167, 4.24, 7.364], [-7.262, 4.24, 7.364], [-4.357, 4.24, 7.364], [-1.453, 4.24, 7.364], [-13.072, 4.24, 7.364], [-10.167, 1.496, 7.562], [-7.262, 1.496, 7.562], [-4.357, 1.496, 7.562], [-1.453, 1.496, 7.562], [-13.072, 1.496, 7.562], [-11.62, 1.459, 8.522], [-8.715, 1.459, 8.522], [-5.81, 1.459, 8.522], [-2.905, 1.459, 8.522], [-0.0, 1.459, 8.522], [-10.167, 4.338, 9.262], [-7.262, 4.338, 9.262], [-4.357, 4.338, 9.262], [-1.452, 4.338, 9.262], [-13.072, 4.338, 9.262], [-11.619, 5.516, 9.298], [-8.714, 5.516, 9.298], [-5.81, 5.516, 9.298], [-2.905, 5.516, 9.298], [0.0, 5.516, 9.298], [-11.619, 2.982, 9.436], [-8.714, 2.982, 9.436], [-5.81, 2.982, 9.436], [-2.905, 2.982, 9.436], [0.0, 2.982, 9.436], [-10.166, 4.168, 11.201], [-7.277, 4.167, 11.207], [-4.343, 4.167, 11.207], [-1.45, 4.168, 11.2], [-13.072, 4.167, 11.21], [-10.167, 1.645, 11.316], [-7.277, 1.647, 11.331], [-4.343, 1.647, 11.331], [-1.45, 1.646, 11.314], [-13.072, 1.649, 11.336], [-11.615, 2.821, 11.364], [-8.72, 2.825, 11.368], [-5.81, 2.816, 11.363], [-2.898, 2.824, 11.367], [-0.004, 2.822, 11.364], [-10.163, 0.091, 12.11], [-7.281, 0.088, 12.125], [-4.337, 0.088, 12.125], [-1.45, 0.092, 12.107], [-13.07, 0.089, 12.122], [-11.608, 0.056, 13.097], [-8.737, 0.058, 13.132], [-5.81, 0.053, 13.066], [-2.877, 0.059, 13.125], [-0.009, 0.057, 13.1], [-11.603, 2.919, 13.26], [-8.742, 2.921, 13.28], [-5.813, 2.919, 13.237], [-2.874, 2.921, 13.276], [-0.016, 2.92, 13.263], [-10.179, 2.9, 14.286], [-7.261, 2.896, 14.232], [-4.358, 2.896, 14.223], [-1.442, 2.903, 14.287], [-13.071, 2.892, 14.221], [-11.639, 0.082, 14.944], [-8.698, 0.086, 15.004], [-5.807, 0.081, 14.899], [-2.923, 0.087, 14.992], [0.025, 0.084, 14.949], [-10.21, 1.335, 15.16], [-7.247, 1.322, 15.048], [-4.37, 1.32, 15.031], [-1.413, 1.339, 15.164], [-13.067, 1.313, 15.041], [-10.208, 4.455, 15.195], [-7.249, 4.457, 15.075], [-4.366, 4.458, 15.058], [-1.416, 4.458, 15.198], [-13.068, 4.455, 15.063], [-3.432, 0.209, 17.802], [-3.445, 3.014, 17.81], [-5.826, 1.621, 17.814], [-8.268, 0.206, 17.808], [-5.824, 4.412, 17.811], [-8.243, 3.011, 17.818], [-10.647, 1.619, 17.722], [-13.148, 0.217, 17.758], [-10.649, 4.392, 17.711], [-13.122, 3.018, 17.773], [-1.02, 1.601, 17.716], [-1.017, 4.4, 17.706], [-1.816, 0.204, 19.919], [-1.8, 3.009, 19.92], [-4.231, 1.623, 19.949], [-6.635, 0.205, 19.954], [-4.231, 4.415, 19.946], [-6.65, 3.01, 19.96], [-9.061, 1.613, 19.936], [-11.476, 0.196, 19.901], [-9.06, 4.425, 19.936], [-11.463, 3.006, 19.881], [-13.926, 1.62, 19.89], [-13.932, 4.427, 19.886], [-0.19, 0.21, 22.061], [-0.19, 3.016, 22.061], [-2.611, 1.613, 22.061], [-5.032, 0.21, 22.061], [-2.611, 4.419, 22.061], [-5.032, 3.016, 22.061], [-7.452, 1.613, 22.061], [-9.873, 0.21, 22.061], [-7.452, 4.419, 22.061], [-9.873, 3.016, 22.061], [-12.294, 1.613, 22.061], [-12.294, 4.419, 22.061], [-3.418, 0.21, 24.275], [-3.418, 3.016, 24.275], [-5.839, 1.613, 24.275], [-8.259, 0.21, 24.275], [-5.839, 4.419, 24.275], [-8.259, 3.016, 24.275], [-10.68, 1.613, 24.275], [-13.101, 0.21, 24.275], [-10.68, 4.419, 24.275], [-13.101, 3.016, 24.275], [-0.997, 1.613, 24.275], [-0.997, 4.419, 24.275]]}, "structure_relaxed_by_DFT": {"cell_angstrom": [[0.0, 5.611, 0.0], [-14.524, 0.0, 0.0], [0.0, 0.0, 29.775]], "elements": ["O", "O", "O", "O", "O", "O", "O", "O", "O", "O", "Al", "Al", "Al", "Al", "Al", "Al", "Al", "Al", "Al", "Al", "O", "O", "O", "O", "O", "O", "O", "O", "O", "O", "Al", "Al", "Al", "Al", "Al", "Al", "Al", "Al", "Al", "Al", "O", "O", "O", "O", "O", "O", "O", "O", "O", "O", "O", "O", "O", "O", "O", "O", "O", "O", "O", "O", "Al", "Al", "Al", "Al", "Al", "Al", "Al", "Al", "Al", "Al", "O", "O", "O", "O", "O", "O", "O", "O", "O", "O", "Al", "Al", "Al", "Al", "Al", "Al", "Al", "Al", "Al", "Al", "O", "O", "O", "O", "O", "O", "O", "O", "O", "O", "Ir", "Ir", "Ir", "Ir", "Ir", "Ir", "Ir", "Ir", "Ir", "Ir", "Ir", "Ir", "Ir", "Ir", "Ir", "Ir", "Ir", "Ir", "Ir", "Ir", "Ir", "Ir", "Ir", "Ir", "Ir", "Ir", "Ir", "Ir", "Ir", "Ir", "Ir", "Ir", "Ir", "Ir", "Ir", "Ir", "Ir", "Ir", "Ir", "Ir", "Ir", "Ir", "Ir", "Ir", "Ir", "Ir", "Ir", "Ir"], "positions_angstrom": [[-11.619, 2.686, 5.5], [-8.714, 2.686, 5.5], [-5.81, 2.686, 5.5], [-2.905, 2.686, 5.5], [0.0, 2.686, 5.5], [-11.619, 0.238, 5.529], [-8.714, 0.238, 5.529], [-5.81, 0.238, 5.529], [-2.905, 0.238, 5.529], [0.0, 0.238, 5.529], [-10.167, 1.467, 5.748], [-7.262, 1.467, 5.748], [-4.357, 1.467, 5.748], [-1.452, 1.467, 5.748], [-13.072, 1.467, 5.748], [-11.62, 4.261, 6.349], [-8.715, 4.261, 6.349], [-5.81, 4.261, 6.349], [-2.905, 4.261, 6.349], [-0.0, 4.261, 6.349], [-10.167, 4.24, 7.364], [-7.262, 4.24, 7.364], [-4.357, 4.24, 7.364], [-1.453, 4.24, 7.364], [-13.072, 4.24, 7.364], [-10.167, 1.496, 7.562], [-7.262, 1.496, 7.562], [-4.357, 1.496, 7.562], [-1.453, 1.496, 7.562], [-13.072, 1.496, 7.562], [-11.62, 1.459, 8.522], [-8.715, 1.459, 8.522], [-5.81, 1.459, 8.522], [-2.905, 1.459, 8.522], [-0.0, 1.459, 8.522], [-10.167, 4.338, 9.262], [-7.262, 4.338, 9.262], [-4.357, 4.338, 9.262], [-1.452, 4.338, 9.262], [-13.072, 4.338, 9.262], [-11.619, 5.516, 9.298], [-8.714, 5.516, 9.298], [-5.81, 5.516, 9.298], [-2.905, 5.516, 9.298], [0.0, 5.516, 9.298], [-11.619, 2.982, 9.436], [-8.714, 2.982, 9.436], [-5.81, 2.982, 9.436], [-2.905, 2.982, 9.436], [0.0, 2.982, 9.436], [-10.168, 4.166, 11.194], [-7.277, 4.166, 11.201], [-4.342, 4.166, 11.201], [-1.451, 4.166, 11.193], [-13.072, 4.165, 11.2], [-10.168, 1.641, 11.306], [-7.277, 1.641, 11.324], [-4.342, 1.641, 11.324], [-1.451, 1.641, 11.304], [-13.072, 1.646, 11.326], [-11.615, 2.817, 11.372], [-8.72, 2.82, 11.378], [-5.81, 2.81, 11.371], [-2.898, 2.82, 11.377], [-0.005, 2.818, 11.372], [-10.164, 0.09, 12.11], [-7.284, 0.086, 12.132], [-4.337, 0.086, 12.132], [-1.456, 0.09, 12.108], [-13.074, 0.088, 12.117], [-11.612, 0.053, 13.084], [-8.742, 0.056, 13.126], [-5.811, 0.05, 13.059], [-2.877, 0.056, 13.124], [-0.011, 0.053, 13.087], [-11.604, 2.916, 13.247], [-8.744, 2.918, 13.265], [-5.81, 2.916, 13.219], [-2.872, 2.917, 13.263], [-0.015, 2.916, 13.249], [-10.179, 2.901, 14.28], [-7.258, 2.894, 14.218], [-4.358, 2.893, 14.214], [-1.439, 2.9, 14.282], [-13.071, 2.888, 14.215], [-11.641, 0.081, 14.919], [-8.695, 0.086, 15.005], [-5.808, 0.078, 14.891], [-2.925, 0.085, 15.0], [0.022, 0.08, 14.924], [-10.217, 1.337, 15.147], [-7.244, 1.319, 15.019], [-4.371, 1.318, 15.013], [-1.406, 1.338, 15.153], [-13.072, 1.307, 15.02], [-10.214, 4.456, 15.181], [-7.249, 4.453, 15.051], [-4.366, 4.453, 15.044], [-1.409, 4.456, 15.184], [-13.072, 4.451, 15.051], [-3.43, 0.207, 17.769], [-3.447, 3.011, 17.774], [-5.838, 1.606, 17.767], [-8.262, 0.207, 17.776], [-5.835, 4.419, 17.766], [-8.244, 3.008, 17.777], [-10.641, 1.605, 17.69], [-13.113, 0.221, 17.74], [-10.634, 4.392, 17.682], [-13.104, 3.023, 17.744], [-1.018, 1.602, 17.689], [-1.021, 4.407, 17.683], [-1.805, 0.201, 19.866], [-1.796, 3.006, 19.869], [-4.233, 1.625, 19.9], [-6.625, 0.202, 19.905], [-4.232, 4.409, 19.897], [-6.644, 3.008, 19.905], [-9.076, 1.616, 19.887], [-11.475, 0.2, 19.858], [-9.074, 4.418, 19.885], [-11.478, 3.009, 19.843], [-13.925, 1.62, 19.851], [-13.927, 4.424, 19.848], [-0.192, 0.207, 22.007], [-0.192, 3.013, 22.007], [-2.613, 1.61, 22.007], [-5.033, 0.207, 22.007], [-2.613, 4.416, 22.007], [-5.033, 3.013, 22.007], [-7.454, 1.61, 22.007], [-9.875, 0.207, 22.007], [-7.454, 4.416, 22.007], [-9.875, 3.013, 22.007], [-12.295, 1.61, 22.007], [-12.295, 4.416, 22.007], [-3.42, 0.207, 24.221], [-3.42, 3.013, 24.221], [-5.84, 1.61, 24.221], [-8.261, 0.207, 24.221], [-5.84, 4.416, 24.221], [-8.261, 3.013, 24.221], [-10.682, 1.61, 24.221], [-13.102, 0.207, 24.221], [-10.682, 4.416, 24.221], [-13.102, 3.013, 24.221], [-0.999, 1.61, 24.221], [-0.999, 4.416, 24.221]]}, "run_times": ["search of a film's placings with PET-MAD (148 atoms): 95 s on 16 vCPUs (AMD EPYC).", "r²SCAN+rVV10 relaxation of a slab, 5 runs (48 to 148 atoms): 27 to 330 s each on 16 vCPUs (AMD EPYC, Intel Xeon).", "r²SCAN+rVV10 levels of a slab (148 atoms): 87 s on 16 vCPUs (AMD EPYC)."]}